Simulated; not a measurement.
{"formula": "AuPbSb", "space_group": "P6_3mc", "property": "Mössbauer parameters", "of": {"nucleus": "121Sb"}, "method": {"name": "r²SCAN+rVV10", "program": "dft", "known_error": "In our tests its isomer shifts missed 16 measured ones by 0.5 mm/s on average, and its quadrupole couplings missed 83 measured ones of various elements, three of them Sb's, by 10% in the median."}, "notes": ["The parameters are for atoms at rest. Velocities are for the γ ray of 37.13 keV. The coupling is eQVzz, for the ground level's tabulated quadrupole moment Q of −543 mb (Stone, IAEA, INDC(NDS)-0833, 2021).", "The isomer shift is against InSb, from the density at the nucleus by a straight line that is fitted to the measured shifts of 16 sites. In our tests that line put InSb itself at +0.47 mm/s, and not at zero. How well it ranks similar crystals hasn't been tested.", "Spin–orbit coupling is left out, which can move the gradients at and beside Au, Pb and Sb. In our tests it moved some heavy elements' by next to nothing, and Bi's in Bi₂Se₃ by over half."], "caution": "Some of these results are doubtful; see the notes after them.", "values": {"sites": {"Sb": {"isomer_shift_mm_per_s": -1.15, "quadrupole_coupling_mm_per_s": -0.49, "Vzz_1e21_V_per_m2": 1.12, "asymmetry": 0, "Vzz_axis": "along c"}}}, "structure": {"cell": {"a": 4.584, "c": 8.87}, "sites": [["Au", "2b", "1/3", "2/3", 0], ["Pb", "2a", 0, 0, 0.1712], ["Sb", "2b", "1/3", "2/3", 0.4225]], "relaxed_in": "r²SCAN+rVV10", "starting_structure": "a calculated one, made by putting other elements into a structure from the Materials Project or the Crystallography Open Database and relaxing it with the learned potential PET-OMat"}, "ground_state": {"method": "r²SCAN+rVV10", "program": "dft", "energy_above_hull_meV_per_atom": 0, "magnetic_order": "none"}, "notes_on_the_results": {"notes": ["At Sb, a coarser mesh of k-points changes the quadrupole coupling by 0.08 mm/s.", "By Löwdin's projections, Sb's valence shell holds 1.76 s and 3.52 p electrons, of which the p orbital along the axis of Vzz holds 1.15 electrons, and the two across it 1.19 each on average. These counts move charge from anions to cations, so they compare only between sites with like neighbours, and to about 0.03 electron. In our tests an imbalance of under 0.2 electron followed the gradient poorly. In a few test crystals an s electron was worth about −19 mm/s of shift, and a p electron +1."]}, "run_times": {"this_property": ["r²SCAN+rVV10 single point with electric field gradients (6 atoms, 3,240 k-points): 27 s on 16 vCPUs (Intel Xeon).", "r²SCAN+rVV10 single point with electric field gradients (6 atoms, 1,372 k-points): 34 s on 4 vCPUs (Intel Xeon).", "r²SCAN+rVV10 single point (6 atoms, 726 k-points): 40 s on 4 vCPUs (Intel Xeon).", "Together these used 12 vCPU-minutes."]}}